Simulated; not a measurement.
{"film": "amorphous In–Ga oxide (In:Ga = 1:2)", "defect": "an oxygen vacancy", "series": "Oxygen vacancies in amorphous In–Ga oxide (In:Ga = 1:2), from site to site", "method": "Plane-wave PAW DFT in our DFT code, at the one k-point (¼, ¼, ¼) and at the film's own fixed lattice. r²SCAN found the structures, with the middle of a smooth cutoff at 330 eV in the searches and then at 540 eV. HSE06, DD-PBE0 and HISS are single points at those structures, at 510 eV. DD-PBE0 has 1/ε∞ = 0.284 of exact exchange, by the film's calculated ε∞, and HISS is a double range-separated hybrid. An even number of electrons was relaxed without spin, and then tested for a lower magnetic state in r²SCAN, but in the hybrids only at saddles with a narrow gap. \"HSE06, relaxed\" is no single point, but has each structure converged again in HSE06. At each charge DFT relaxed starting structures about the site, and for a full shell that stayed there a learned potential proposed more. The lowest form at the site was taken, which needn't be the lowest in the cell. Where hops were searched, it then settled, step by step, into any lower minimum that it reaches with its electrons kept, either over less than 0.2 eV or, if that minimum is no hop away, by a way no higher than its lowest hop. Values are for the settled form unless they say otherwise. A vacancy lies at that O site of the perfect film which is left over when all O are matched to those by the least movement, so it can move while trapped electrons stay on some of the same metals. An ionised one often settles at another site, and its main level then includes that move. Annealing, which wasn't done, would let an ionised one find lower sites and the glass close up further about it, and so raise its levels. A formation energy has the Fermi level at the conduction edge, counts O from ½O₂ and H from ½H₂ at rest, and has Kumagai and Oba's correction for a charge's images. A level (q/q′) is the Fermi level at which those charges tie. Levels are counted from the same method's conduction edge in the perfect cell, with its atoms at rest, so a negative one is in the gap and a positive one in the band. That edge is at Γ, from a 2×2×2 mesh. Electrons that spread over more than a quarter of the atoms are the band's, and give no value. Atoms' shares and charges, lengths and harmonic wavenumbers are r²SCAN's. A free energy adds the ideal gas and three modes for each atom that comes or goes, and no other change in the film's vibrations or edges. To see whether the glass itself had relaxed, each full shell's form was undone, with any missing O put back in the best of up to 25 holes. A form one hop away wasn't, and may include such a gain. It's the end of one of the lowest few hops, and others may end lower. In, Ga and Zn count as bonded to O within 2.65, 2.35 and 2.5 Å, and to H within 2.45, 2.2 and 2.25. A bond to O is broken or made if it passes that by 0.15 Å on both sides. Coordinates are in Å from the O, the vacant site, the H or the middle of two H.", "film's_making": "The film is modelled by 8 cubic, periodic and stoichiometric cells of 180 atoms, with no surface and no hydrogen of their own. A learned potential cooled each from a melt, at 10 K/ps from 1,900 to 700 K, at no pressure. r²SCAN relaxed the cells to zero pressure, though a cube keeps a shear stress of about 1 GPa, and aged them: it put a vacancy (neutral, and +2) or a proton at each O, or a hydride beside each metal atom, relaxed, undid that and relaxed again, and kept any form that was over 0.04 eV lower with no O–O or metal–metal bond. A wider search can still find lower ones. A sputtered or ALD film isn't made so, and its structure may differ.", "known_errors": "At 34 sites r²SCAN's search was repeated with twice the effort and another seed. Of their 60 forms, 49 kept their energy within 0.05 eV. Seven came out lower, by up to 0.4 eV (about 30% of r²SCAN's gap), and four higher, by up to 0.75. Forms in five compositions were relaxed again in cells eight times as large, in r²SCAN at the lower cutoff and with no new search. Some bare vacancies then gave their electrons to the band, and fell by 0.4 to 1.5 eV (30% of r²SCAN's gap or more), so the small cell can hold forms that a film wouldn't. They were all three neutral ones whose filled level lay within 0.3 eV of the conduction edge, three of 13 from there to 0.7, and seven of nine at +1 within 0.6, but none of 13 deeper forms. With electrons kept at the defect, 39 levels moved by 0.05 eV (root mean square; 4% of that gap), and 81 formation energies by 0.06, but 20 others, in which more than five atoms move over 0.5 Å, by 0.18 (15%). At the same structures, 16 r²SCAN levels differed in VASP by 0.04 eV, and 40 formation energies by 0.07 (root mean squares; 3 and 5% of the gap). From each method's conduction edge, 29 levels lay on average 0.57 eV higher in r²SCAN than in the RPA with G₀W₀'s edge, and 0.40 higher in HSE06 (19 and 14% of G₀W₀'s gap). DD-PBE0's and HISS's differed from the RPA's by 2 and 5% of it (root mean squares), though their gaps are 17% wider. Where the ionised vacancy barely stays at its site, how far it settles depends on the search. ", "lab_check": "We found no measured thermodynamic level or formation energy of this defect in an amorphous film, so those and their trends with composition are unchecked. In crystalline ZnO, each method makes the vacancy deep, with no stable +1 charge, as is observed. Its filled level's depth there was 32% (1.0 eV) less than its absorption peak's energy in HSE06, which misses our bar of 0.8 eV, and 9 to 11% less in DD-PBE0 and HISS. With no bar set, 53 neutral vacancies' filled levels in amorphous InGaZnO₄ were compared with the mean optical depths of states in two sorts of transistor, which were put down to vacancies only by comparison with DFT. On average HSE06's were 17 and 31% too shallow, DD-PBE0's 36 and 13% too deep, and HISS's within 15%. HSE06's gap of amorphous InGaZnO₄ is 21% under measured ones, and DD-PBE0's and HISS's are 8 to 9% over.", "cell": {"atoms": "In24 Ga48 O108", "side_Å": 13.1, "film's_density_g/cm³": 5.82}, "site": "cell 2, site 159 (In4), an O that was chosen at random, apart from its cell's others", "that_O_in_the_perfect_film": {"its_metals_(and_how_many_O_each_has)": "In at 2.11 Å (6 O), In at 2.20 Å (5 O), In at 2.24 Å (5 O), In at 2.29 Å (6 O)", "Bader_charge_e": -1.29, "electron's_potential_energy_over_the_mean_at_O_eV": 0.09, "atoms_within_3.5_Å_xyz": "O 0.00 0.00 0.00; In 1.30 -0.23 -1.64; In -0.01 2.04 0.81; In -1.72 0.39 -1.37; In -0.91 -1.99 0.69; O -1.97 1.76 0.13; O -0.15 -2.01 -2.03; O -0.23 0.77 -2.78; O -2.44 -1.49 -0.73; O 2.31 -0.56 1.77; O 2.63 1.25 -0.69; O -0.91 -1.24 2.65; O 0.96 -2.94 0.78; Ga 2.61 -2.07 0.75; O 2.78 -1.66 -1.07"}, "cell's_gap_eV": {"r²SCAN": 1.99, "HSE06": 3.05, "DD-PBE0": 4.08, "HISS": 4.0, "HSE06, relaxed": 3.09}, "calculated_static_permittivity_in_the_correction": 12.8, "charges": [{"charge": "+2", "starting_structures": "28, of which 1 went to another place or bonding", "film's_change": {"furthest_move": "In by 1.53 Å", "move_over_0.5_Å": "1 In, 6 O and 1 Ga", "bonds_broken": "2 In–O and 2 Ga–O", "bonds_made": "4 In–O and 1 Ga–O"}, "atoms_within_3.5_Å_xyz": "O 0.06 1.20 -1.36; O -1.69 0.88 0.59; In -1.57 -0.08 -1.25; In 0.03 2.09 0.62; In 1.56 0.02 -1.98; O 2.06 -0.47 1.51; O -0.20 -1.67 -2.17; O -2.28 -1.99 -0.69; O 2.85 1.22 -0.72; Ga 2.41 -2.06 0.61; O -0.97 -1.33 2.80; O 0.86 -3.06 0.95; O 2.69 -1.69 -1.24; O 1.65 2.48 1.77", "formation_energy_eV": {"r²SCAN": 3.05, "HSE06": 3.29, "DD-PBE0": 4.24, "HISS": 4.42, "HSE06, relaxed": 3.33}, "of_which_the_images'_correction_in_r²SCAN_eV": 0.36}, {"charge": "+1", "starting_structures": "2, of which 1 gave electrons to the conduction band", "trapped_electrons": {"of_the_highest_filled_level": "In with 5 O has 19% (and gains 0.34 e), In with 4 O has 12% (and gains 0.18 e)", "closest_of_those_metals": "In–In at 3.57 Å, against 3.59 in the perfect film"}, "film's_change": {"furthest_move": "In by 1.46 Å", "move_over_0.5_Å": "1 In and 3 O", "bonds_broken": "2 In–O and 1 Ga–O", "bonds_made": "2 In–O"}, "trapped_electrons'_Kohn–Sham_level_eV": {"r²SCAN": -0.49, "HSE06": -0.92, "DD-PBE0": -1.79, "HISS": -1.34, "HSE06, relaxed": -1.03}, "formation_energy_eV": {"r²SCAN": 3.4, "HSE06": 3.45, "DD-PBE0": 3.98, "HISS": 4.29, "HSE06, relaxed": 3.47}, "of_which_the_images'_correction_in_r²SCAN_eV": 0.11}, {"charge": "0", "starting_structures": "32, of which 6 gave electrons to the conduction band", "trapped_electrons": {"of_the_highest_filled_level": "In with 3 O has 23% (and gains 0.75 e), In with 4 O has 14% (and gains 0.35 e)", "closest_of_those_metals": "In–In at 2.94 Å, against 3.59 in the perfect film"}, "film's_change": {"furthest_move": "In by 1.45 Å", "move_over_0.5_Å": "2 In and 3 O", "bonds_broken": "4 In–O and 1 Ga–O", "bonds_made": "2 In–O"}, "atoms_within_3.5_Å_xyz": "In 1.36 0.30 -1.31; O -1.74 1.01 0.29; In 0.07 2.02 0.70; In -1.56 -0.07 -1.48; O 2.17 -0.51 1.66; O -0.34 -1.89 -2.17; O -0.20 0.82 -2.84; O -2.41 -1.87 -0.73; O -0.96 -1.30 2.80; O 0.84 -3.04 0.83; Ga 2.44 -2.07 0.69; O 2.69 -1.54 -1.10; O 2.99 1.49 -0.64", "trapped_electrons'_Kohn–Sham_level_eV": {"r²SCAN": -0.79, "HSE06": -1.38, "DD-PBE0": -2.28, "HISS": -1.88, "HSE06, relaxed": -1.48}, "formation_energy_eV": {"r²SCAN": 3.12, "HSE06": 2.82, "DD-PBE0": 2.89, "HISS": 3.2, "HSE06, relaxed": 2.82}}], "level_(+2/0)_from_the_conduction_edge_eV": {"r²SCAN": 0.03, "HSE06": -0.24, "DD-PBE0": -0.68, "HISS": -0.61, "HSE06, relaxed": -0.26}, "stable_charge_at_the_conduction_edge,_before_any_hop": {"r²SCAN": "+2", "HSE06": "0", "DD-PBE0": "0", "HISS": "0", "HSE06, relaxed": "0"}, "those_methods_agree_on_it": false, "levels_with_every_charge_at_the_chosen_site_eV": {"(+2/+1)": {"r²SCAN": 0.35, "HSE06": 0.16, "DD-PBE0": -0.26, "HISS": -0.13, "HSE06, relaxed": 0.14}, "(+1/0)": {"r²SCAN": -0.29, "HSE06": -0.63, "DD-PBE0": -1.09, "HISS": -1.09, "HSE06, relaxed": -0.65}}, "correlation_energy_U_there,_the_second_electron's_level_less_the_first's_eV": {"r²SCAN": -0.64, "HSE06": -0.79, "DD-PBE0": -0.82, "HISS": -0.96, "HSE06, relaxed": -0.79}, "repeats": [{"method": "Exact exchange with RPA correlation in our DFT code, on r²SCAN's orbitals, with a screening cutoff of 200 eV and at the same k-point and structures. The program warns of so coarse a mesh, but in one InGaZnO₄ cell a 2×2×2 one moved a level and two barriers by under 0.01 eV (about 1% of a barrier). The gap and the edge are G₀W₀'s, on r²SCAN, with a 2×2×2 mesh and a screening cutoff of 100 eV, and the images' correction is r²SCAN's.", "cell's_gap_eV": 3.58, "level_(+2/0)_from_the_conduction_edge_eV": -0.61}], "notes": ["At charge +2, the film doesn't go back once the defect is undone, but in r²SCAN stays 0.14 eV over where it began.", "At charge +1, in r²SCAN, the highest filled level lies over the conduction edge or within 0.6 eV of it, so in a larger cell the band may take its electrons."], "note_on_the_runs": "A run of rough relaxations has up to four, with the time of all and the steps of the longest.", "run_times": ["rough r²SCAN relaxations of a search, in our DFT code, 32 runs (179 to 180 atoms): 78 to 1,911 s each on 4 vCPUs (AMD EPYC, Intel Xeon).", "relaxations with a learned potential, and not DFT, 2 runs (179 atoms): 6 s each on one shared H100.", "r²SCAN relaxation and single point, in our DFT code, 5 runs (179 to 180 atoms): 210 to 1,100 s each on 8 vCPUs (AMD EPYC, Intel Xeon).", "single points in HSE06, DD-PBE0, HISS, with the search for lower states, in our DFT code, 4 runs (179 to 180 atoms): 41 to 190 s each on one H100.", "HSE06 relaxation and single point, in our DFT code, 4 runs (179 to 180 atoms): 25 to 72 s each on one H100.", "the molecule O₂ in each method, in our DFT code (2 atoms): 44 s on one H200.", "r²SCAN force constants by finite differences, in our DFT code (180 atoms): 296 s on 8 vCPUs (Intel Xeon).", "single point with r²SCAN, then GW, in our DFT code (180 atoms): 44 s on one H100.", "single point with r²SCAN, then the RPA, in our DFT code, 2 runs (179 atoms): 101 to 108 s each on one H100.", "rough r²SCAN relaxations of a search, in our DFT code (180 atoms): 43 s on 8 vCPUs (AMD EPYC).", "single points in r²SCAN, HSE06, DD-PBE0, HISS, with the search for lower states, in our DFT code (180 atoms): 136 s on one H100.", "single points in HSE06, with the search for lower states, in our DFT code (180 atoms): 40 s on one H100."]}